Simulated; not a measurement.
{"formula": "Au2MnAl", "space_group": "P4/mmm", "property": "optical response and colour of a metal", "method": {"name": "r²SCAN", "program": "dft", "known_error": "In our tests on 21 metals, its reflectance near 633 nm missed the measured one by 4 percentage points in the median, but by 19 to 28 in copper, TiN and AuAl₂, and in an earlier test by 38 in VN."}, "notes": ["The spectrum is that of independent particles, without local fields or spin–orbit coupling. The free electrons' damping isn't calculated, but taken as 0.1 eV. The transitions between bands are smeared by 0.1 eV, and their lifetimes, which would smooth peaks and dips, are left out.", "A reflectance is a flat surface's at normal incidence, and the colour is that of its mirror reflection in daylight. They and ε are means over polarisations. The film is free-standing and has that mean ε, and the sunlight is AM1.5G. The sphere is far smaller than the wavelength, and a value for a range is a mean over photon energy.", "r²SCAN puts the filled d bands of Au too high, so any transitions from them begin too low, in a true metal by some tenths of an eV. These are the figures of the magnetic order that is given, and can change much with that order. The plasma energy and colour can be far off if the moments are false.", "The lowest plasmon is taken as the first energy at which ε₁ rises through zero with an ε₂ under 2, or under 5 if that zero is sharp. The strongest peak of energy loss can lie far higher. Over 8 eV ε₁ often grazes zero, so the plasmon can be many eV wide, and another zero could have counted. Its energy hasn't been tested against measurement.", "The remaining notes are on the crystal's structure and ground state.", "r²SCAN can give a metal moments that are too large, or that the real one lacks, and can choose the wrong order."], "values": {"unscreened_plasma_energy_of_free_electrons_eV": 5.91, "least_unscreened_plasma_energy_over_polarisations_eV": 5.83, "polarisation_of_plasmon_and_onset": "none, as they are those of the mean ε", "lowest_plasmon_eV": 12.23, "interband_onset_eV": null, "reflectance_percent": {"450 nm": 63, "550 nm": 61, "633 nm": 63, "650 nm": 63}, "permittivity_at_633_nm": {"ε1": -7.3, "ε2": 25}, "interband_ε2": {"0.5 eV": 37, "0.75 eV": 28, "1 eV": 26, "1.25 eV": 29, "1.5 eV": 34, "2 eV": 24, "3 eV": 12, "5 eV": 5.2}, "plasmonic_quality_−ε1/ε2_at_633_nm": 0.29, "colour_CIELAB": {"L*": 83, "a*": 1, "b*": -1, "C*": 1}, "sunlight_absorbed_by_an_opaque_piece_percent": 35, "daylight_through_a_10_nm_film_percent": 19, "width_of_hyperbolic_range_eV": 0.0, "absorption_of_a_small_sphere_in_water_um2_per_um3": {"400 to 700 nm": 14, "700 to 1350 nm": 4.5}, "mean_interband_ε2_from_800_to_2500_nm": 30}, "structure": {"cell": {"a": 4.33, "c": 3.438}, "sites": [["Au", "2e", 0, 0.5, 0.5], ["Mn", "1a", 0, 0, 0], ["Al", "1c", 0.5, 0.5, 0]], "relaxed_in": "r²SCAN", "starting_structure": "a calculated one from the Open Quantum Materials Database"}, "ground_state": {"method": "r²SCAN", "program": "dft", "energy_above_hull_meV_per_atom": 14, "magnetic_order": "antiferromagnetic"}, "notes_on_the_results": {"notes": ["The free electrons' plasma energy is 5.91 eV (5.8 across c and 6.1 along c). With the transitions between bands, the lowest plasmon lies at 12.23 eV, where the mean ε₁ rises through zero and ε₂, with the free electrons' part, is 1.9.", "Up to 8 eV, the mean ε₂ of the transitions between bands has a local peak of 34 at 1.5 eV. It is already over 1 at 0.3 eV, the lowest energy that is looked at, so no onset is given. A clear window, in which it stays under 1 just above the plasmon, is looked for only where the plasmon lies under 5 eV.", "At 633 nm, depending on the polarisation, it reflects 64% across c and 61% along c, a contrast of 3 points.", "The absorption of a small sphere of it in water has no strong, clear peak between 0.5 and 5 eV, but rises to 94 μm² per μm³ by 5 eV. The sphere's plasmon needs ε₁ near −3.5 and a small ε₂.", "From 6.28 eV to 6.46 eV, ε₁ is negative for one polarisation and positive for another, and that is the widest of several such stretches. But to count as hyperbolic it has to be larger in size than ε₂ in both, and no such range is 0.05 eV wide. Within that stretch it comes nearest at 6.40 eV, where ε is −0.85 + 5.5i across c and 0.10 + 5.0i along c."]}, "run_times": {"this_property": ["r²SCAN single point with independent-particle optics (8 atoms, 640 k-points, 160-point k-mesh for the optics, 107 bands, k·p interpolation between the k-points, spin-polarised): 1.9 min on 4 vCPUs (AMD EPYC)."]}}